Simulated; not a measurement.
{"formula": "(N2H5)(N5)", "space_group": "P2_1/c", "property": "band gap", "method": {"name": "HSE06, without phonons or spin–orbit coupling, but for the values that name the coupling", "program": "dft", "known_error": "In our tests on crystals of molecules or rare-gas atoms, HSE06's gap was 2 to 4.6 eV narrower than our G₀W₀'s and 3.8 narrower than one measured band gap, though 0.3 above one edge of absorption."}, "notes": ["HSE06's band edges were sought on its k-mesh, at points where the ground state's bands lie at or near their edges, and where its own levels pointed to a narrower gap. So a place that symmetry doesn't fix is usually taken from those bands, and is only rough.", "Coordinates of k are in the reciprocal axes of the conventional cell."], "structure": {"cell": {"a": 6.45, "b": 11.869, "c": 5.315, "beta": 97.6}, "sites": [["N", "4e", 0.0295, 0.1598, 0.059], ["N", "4e", 0.0512, 0.1086, 0.8441], ["N", "4e", 0.1996, 0.1407, 0.2193], ["N", "4e", 0.2343, 0.0583, 0.8709], ["N", "4e", 0.2759, 0.6471, 0.0744], ["N", "4e", 0.3264, 0.0777, 0.1032], ["N", "4e", 0.409, 0.6571, 0.878], ["H", "4e", 0.1242, 0.6506, -0.0152], ["H", "4e", 0.3075, 0.7166, 0.1943], ["H", "4e", 0.2961, 0.5732, 0.1796], ["H", "4e", 0.3946, 0.5839, 0.7757], ["H", "4e", 0.4404, 0.1604, 0.5333]], "relaxed_in": "r²SCAN+rVV10", "starting_structure": "a measured one from the Crystallography Open Database"}, "values": {"band_gap_eV": 6.74, "gap_type": "indirect", "valence_top_at": "near k = (0.37, 0, −0.11)", "conduction_bottom_at": "Γ", "least_direct_gap_eV": 6.79, "least_direct_gap_at": "Γ", "band_gap_with_spin_orbit_eV": 6.74}, "ground_state": {"method": "r²SCAN+rVV10", "program": "dft", "energy_above_hull_meV_per_atom": 283, "band_gap_eV": 5.32, "magnetic_order": "none"}, "notes_on_the_results": {"notes": ["Spin–orbit coupling doesn't change the gap in r²SCAN on this structure, and so is taken not to change HSE06's."]}, "run_times": {"this_property": ["HSE06 single point with band energies (48 atoms, 18 k-points, bands at 9 k-points): 23 s on 16 vCPUs (AMD EPYC).", "r²SCAN single point (48 atoms, 24 k-points): 34 s on 4 vCPUs (Intel Xeon).", "r²SCAN single point (48 atoms, 120 k-points): 11 s on 16 vCPUs (AMD EPYC).", "r²SCAN single point with band energies, 3 runs (48 atoms, 24 k-points): from 7 s (bands at 20 k-points) to 12 s (bands at 77 k-points) on 16 vCPUs (AMD EPYC), summing to 27 s.", "r²SCAN+SOC single point with band energies (48 atoms, 24 k-points, with a search for the band edges over many further k-points): 17 s on 16 vCPUs (AMD EPYC).", "Together these used 23 vCPU-minutes.", "Of these, the runs added for a study of the band edges with spin–orbit coupling (methods run: r²SCAN, r²SCAN+SOC) used 17 vCPU-minutes.", "A calculation may also rest on runs that weren't added for it."]}}